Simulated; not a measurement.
{"formula": "KTl3(CO3)4", "space_group": "R32", "property": "Bader charges", "method": {"name": "r²SCAN, with Bader's analysis of the density", "program": "our DFT code", "known_error": "In our tests on over 100 crystals, our DFT code's and VASP's mean charges of an element differed by 0.01 e in the median, and by about 0.3 e at most, in perchlorates, where our DFT code's match a calculation with all the electrons."}, "notes": ["Sites are numbered by element in the order of the structure's list, and are given only where an element's atoms differ by 0.05 e or more.", "A Bader charge is not an oxidation state: in a salt it's usually smaller, and in an alloy it also counts how the atoms share the space.", "Our own script averages the atoms' charges, and gives any maximum of the density on a bond between two like atoms of a non-metal or metalloid to those atoms.", "Electrons between the atoms, as in an electride, count as an atom's unless the density has a maximum there.", "The values leave out spin–orbit coupling."], "values": {"mean_charges_e": {"K": 0.89, "Tl": 1.41, "C": 2.34, "O": -1.21}, "charges_of_unlike_sites_e": {"O1": -1.16, "O2": -1.2, "O3": -1.24}, "mean_basin_volumes_Å3": {"K": 18.7, "Tl": 20.4, "C": 3.6, "O": 15.3}}, "structure": {"cell": {"a": 10.382, "c": 8.948}, "sites": [["K", "3a", 0, 0, 0], ["Tl", "9d", 0.5149, 0, 0], ["C", "3b", 0, 0, 0.5], ["C", "9e", 0.4853, 0, 0.5], ["O", "9e", 0.6118, 0, 0.5], ["O", "9e", 0.8759, 0, 0.5], ["O", "18f", 0.0338, 0.2101, 0.8081]], "relaxed_in": "r²SCAN", "starting_structure": "a calculated one from the Alexandria database"}, "ground_state": {"method": "r²SCAN", "program": "our DFT code", "energy_above_hull_meV_per_atom": 88, "magnetic_order": "none"}, "notes_on_the_results": {"notes": ["The remaining notes are on the crystal's structure and ground state.", "The ground state's Fermi level lies about 1.1 eV above a gap of about 0.5 eV, with 2 electrons between them for every 20 atoms."]}, "run_times": {"this_property": ["Our DFT code, r²SCAN single point with Bader charges (20 atoms, 325 k-points): 16 s on 16 vCPUs (Intel Xeon)."]}}